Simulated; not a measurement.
{"material": "Y₃Si₅ on GaP(110)", "family": "semiconductors under one contact", "design": {"semiconductor": "GaP", "face": "(110)", "contact": "Y3Si5"}, "name": "Y₃Si₅ on GaP(110)", "semiconductor": "GaP", "semiconductor_face": "(110)", "contact": "Y3Si5", "contact_structure": "AlB₂ type with ordered vacancies", "contact_space_group": "P-62m", "spin": "none, so any magnetic order is left out", "terminating_element": null, "segregated_element": null, "method": "Periodic cells of alternating semiconductor and contact, each with two interfaces and its own orientation of the contact, which takes the strain. The learned potential PET-MAD chose each cell's endings and arrangement. Our DFT code then relaxed all but the semiconductor's middle in r²SCAN (PAW, 480 eV). A barrier joins r²SCAN's Fermi level to the bulk's HSE06 band edges through the electrostatic potential in that middle, with spin–orbit coupling in the valence edge. It and the interface energy are means of the cell's two interfaces. The interface energy is against the bulk semiconductor and the strained contact, whose strain energy is the learned potential's, at the chemical potentials given, which are in the middle of any range that is left free, and against the pure element for any added atoms. That with no reservoir has each cell at the potentials that favour it least, of those that the two crystals allow. A relaxation has settled once its forces are under 0.12 eV/Å and the next step promises under 0.03 eV, or once they are under 0.35 eV/Å and two steps have gained under 0.03 eV.", "check_against_measurements": {"summary": "The calculated electron barriers were compared with 84 published values, for cleanly laid metals and a few silicides on 16 semiconductors, and their difference between two semiconductors under one contact was 0.42 eV off (root mean square), or 0.38 eV without two partly finished cases. Diamond, SiC, GaN and ZnO were then set aside, as their barriers had been 0.6 to 1.2 eV off in separate checks of changing the contact, and on the other eleven it was 0.30 eV off, against 0.58 eV for predicting none, with barriers that were 0.16 eV too low on average, and nearly 0.4 eV on ZnS, ZnTe and CdTe. The difference between two contacts on one III–V crystal was worse than predicting none, and so was that between two nitrides or other such compounds on Si or Ge. On Ge, counting a later comparison, six of the seven contacts that were calculated under 0.35 eV measure 0.49 to 0.60. The ordered alloys, InAs, GaSb, AlSb, AlP, BP, BAs, BeTe, CdSe, the polar faces of CdS, compound contacts on any of these but Si and Ge, hole barriers, interface energies and the effect of changing the face are unchecked.", "properties": {"electron barrier": {"bar": "missed, with an error in a change of 0.42 eV, against a bar of 0.40 and 1.50 for predicting no change, once two partly finished cases are counted", "least_change_taken_as_resolved": "0.45 eV"}}, "failed": {"a barrier's change between two contacts on one III–V crystal": "an error in a change of 0.22 eV, against a bar of 0.40 and 0.17 for predicting no change", "a barrier's change between two nitrides or other such compounds on Si or Ge": "an error in a change of 0.36 eV, against a bar of 0.40 and 0.26 for predicting no change"}}, "notes": ["every interface is clean and at 0 K; the search lets the outer 3 to 4 Å of each crystal mix, which for a reactive metal can take up most or all of the contact, as that may be only 11 Å thick", "the search is short and can miss the lowest arrangement, and the barriers have no image lowering or band bending", "the k-mesh is shifted to leave out the zone's centre, so states at a band's very edge aren't sampled; a negative barrier means that the Fermi level lies in the band, and its size is rough", "VASP supplied the band edges' small steps from the k-mesh to the true extrema, and the spin–orbit shift"], "electron_barrier_eV": 1.2, "hole_barrier_eV": 1.04, "hse06_band_gap_eV": 2.23, "interface_energy_J_per_m2": 0.52, "interface_energy_with_no_reservoir_J_per_m2": 0.98, "values_are": "means over the cells", "cells_without_a_result": 0, "barrier_standard_error_eV": 0.1, "barrier_standard_error_is": "from the 0.14 eV by which such a contact's cells usually scatter", "chemical_potentials_against_the_elements_eV": {"Ga": -0.53, "P": -0.53, "Y": -0.96, "Si": -0.58}, "cells": [{"contact_face": "(10-10)", "contact_strains_percent": [6.9, -5.2], "area_angstrom2": 84.0, "formula": "Ga55P56Si40Y29", "electron_barrier_eV": 1.22, "hole_barrier_eV": 1.01, "interface_energy_J_per_m2": 0.39, "rough_electron_barriers_at_the_semiconductors_upper_and_lower_faces_from_the_field_in_its_middle_eV": [1.17, 1.27], "k_mesh": [4, 4, 1], "largest_force_eV_per_angstrom": 0.085, "relaxation_settled": true, "thickest_mixed_layer_angstrom": 0.4, "contact_atoms": 69, "contact_atoms_over_3.6_angstrom_from_the_semiconductors": 50, "structure_from_the_learned_potential": {"lattice_angstrom": [[7.707, 0.0, 0.0], [0.0, 10.9, 0.0], [0.267, 3.605, 44.014]], "species": ["Y", "Y", "Y", "Si", "Si", "Si", "Si", "Si", "Si", "Y", "Y", "Ga", "P", "Y", "Y", "Ga", "P", "P", "P", "Ga", "P", "P", "P", "Ga", "P", "Ga", "Ga", "Ga", "Ga", "Ga", "Ga", "Ga", "P", "P", "P", "P", "Ga", "P", "Ga", "P", "Ga", "P", "Ga", "P", "Ga", "P", "Ga", "P", "Ga", "P", "Ga", "P", "Ga", "P", "Ga", "P", "Ga", "P", "Ga", "P", "Ga", "P", "Ga", "P", "Ga", "P", "Ga", "P", "Ga", "P", "Ga", "P", "Ga", "P", "Ga", "P", "Ga", "P", "Ga", "P", "Ga", "P", "Ga", "P", "Ga", "P", "Ga", "P", "Ga", "P", "Ga", "P", "P", "P", "P", "P", "Ga", "Ga", "Ga", "Ga", "Ga", "Ga", "Ga", "Ga", "P", "P", "P", "P", "P", "Ga", "Ga", "P", "P", "Ga", "P", "Ga", "Ga", "Ga", "P", "Ga", "P", "P", "P", "Ga", "Y", "Si", "Si", "Si", "Si", "Y", "Y", "Y", "Y", "Si", "Y", "Si", "Si", "Y", "Si", "Si", "Si", "Y", "Y", "Y", "Si", "Si", "Si", "Si", "Si", "Si", "Si", "Si", "Si", "Y", "Y", "Y", "Y", "Y", "Y", "Si", "Si", "Si", "Si", "Si", "Si", "Y", "Y", "Y", "Si", "Si", "Si", "Si", "Si", "Si", "Si", "Si", "Si", "Y", "Y", "Y"], "cartesian_positions_angstrom": [[2.742, 5.147, -15.189], [7.715, 8.842, -15.2], [5.06, 1.655, -15.174], [5.585, 4.529, -14.906], [0.17, 0.939, -14.818], [2.895, 8.078, -14.733], [7.56, 5.798, -14.742], [4.768, 9.582, -14.67], [2.113, 2.31, -14.525], [2.249, 10.626, -13.18], [5.366, 7.077, -12.705], [5.48, 3.211, -12.607], [7.68, 8.781, -12.467], [1.473, 6.525, -12.346], [6.014, 10.913, -12.238], [1.763, 2.999, -11.978], [3.605, 4.662, -11.915], [7.47, 4.402, -11.736], [3.814, 9.303, -11.413], [1.452, 9.015, -10.591], [2.094, 1.554, -9.8], [5.98, 1.29, -9.788], [5.714, 6.911, -9.784], [3.795, 5.585, -9.672], [1.73, 6.854, -9.516], [3.964, 10.917, -9.596], [7.467, 5.397, -9.58], [0.318, 10.926, -9.465], [5.756, 8.191, -7.789], [5.819, 2.667, -7.806], [1.99, 2.763, -7.767], [1.887, 8.2, -7.552], [3.904, 4.104, -7.801], [3.825, 9.552, -7.675], [7.721, 4.041, -7.704], [7.696, 9.574, -7.574], [-0.026, 0.057, -5.714], [5.797, 6.834, -5.822], [-0.01, 5.436, -5.785], [5.75, 1.388, -5.804], [3.84, 0.013, -5.761], [1.953, 6.751, -5.736], [3.909, 5.422, -5.809], [1.924, 1.39, -5.812], [1.927, 2.725, -3.854], [0.0, 9.538, -3.854], [1.927, 8.175, -3.854], [0.0, 4.088, -3.854], [5.781, 2.725, -3.854], [3.854, 9.538, -3.854], [5.781, 8.175, -3.854], [3.854, 4.088, -3.854], [3.854, 5.45, -1.927], [1.927, 1.362, -1.927], [3.854, 0.0, -1.927], [1.927, 6.812, -1.927], [0.0, 5.45, -1.927], [5.781, 1.362, -1.927], [0.0, 0.0, -1.927], [5.781, 6.812, -1.927], [5.781, 8.175, 0.0], [3.854, 4.088, 0.0], [5.781, 2.725, 0.0], [3.854, 9.538, 0.0], [1.927, 8.175, 0.0], [0.0, 4.088, 0.0], [1.927, 2.725, 0.0], [0.0, 9.538, 0.0], [0.0, 0.0, 1.927], [5.781, 6.812, 1.927], [0.0, 5.45, 1.927], [5.781, 1.362, 1.927], [3.854, 0.0, 1.927], [1.927, 6.812, 1.927], [3.854, 5.45, 1.927], [1.927, 1.362, 1.927], [1.927, 2.725, 3.854], [0.0, 9.538, 3.854], [1.927, 8.175, 3.854], [0.0, 4.088, 3.854], [5.781, 2.725, 3.854], [3.854, 9.538, 3.854], [5.781, 8.175, 3.854], [3.854, 4.088, 3.854], [3.854, 5.448, 5.773], [1.924, 1.363, 5.776], [3.85, 0.002, 5.778], [1.923, 6.802, 5.778], [-0.004, 5.445, 5.775], [5.777, 1.361, 5.788], [-0.001, 0.002, 5.781], [5.779, 6.807, 5.78], [7.698, 4.082, 7.707], [-0.001, 9.525, 7.706], [3.844, 9.518, 7.696], [3.851, 4.091, 7.707], [5.778, 8.18, 7.693], [1.925, 2.722, 7.698], [1.918, 8.161, 7.698], [5.773, 2.719, 7.715], [7.679, 5.482, 9.6], [3.839, 10.844, 9.632], [0.008, 10.858, 9.643], [3.863, 5.501, 9.599], [1.927, 1.315, 9.596], [5.773, 1.29, 9.626], [5.779, 6.869, 9.653], [1.908, 6.827, 9.648], [7.681, 4.016, 11.459], [1.924, 2.71, 11.465], [5.744, 2.686, 11.496], [3.855, 4.05, 11.45], [7.708, 9.595, 11.658], [1.883, 8.152, 11.609], [3.832, 9.511, 11.617], [5.811, 8.168, 11.645], [3.634, 0.122, 13.409], [7.766, 5.261, 13.387], [1.914, 1.695, 13.543], [0.094, 11.068, 13.548], [5.701, 1.377, 13.596], [1.925, 6.725, 13.484], [5.882, 6.724, 13.517], [3.933, 5.059, 13.54], [3.91, 7.314, 15.276], [7.599, 3.958, 15.536], [5.658, 2.708, 15.487], [2.834, 10.179, 15.602], [0.573, 9.893, 15.71], [2.794, 3.39, 15.809], [0.166, 6.996, 15.851], [5.524, 10.585, 16.035], [5.435, 5.06, 17.728], [5.663, 8.036, 17.556], [0.232, 1.554, 17.594], [0.665, 4.581, 17.658], [3.142, 0.835, 17.487], [2.722, 8.76, 18.033], [7.59, 9.468, 18.002], [2.6, 5.9, 17.486], [5.087, 2.137, 17.78], [5.3, 10.564, 19.607], [7.844, 6.886, 19.568], [2.735, 3.294, 19.514], [4.671, 7.316, 19.65], [7.18, 3.654, 19.579], [2.045, 11.04, 19.59], [7.765, 9.552, 21.008], [2.641, 5.932, 20.967], [5.162, 2.286, 21.036], [5.855, 8.206, 21.502], [0.714, 4.553, 21.458], [3.259, 0.947, 21.492], [0.296, 1.565, 21.567], [2.882, 8.851, 21.594], [5.461, 5.178, 21.572], [5.435, 10.645, 23.286], [0.307, 7.008, 23.255], [2.867, 3.368, 23.264], [0.665, 9.997, 23.35], [3.243, 6.353, 23.296], [5.812, 2.729, 23.358], [2.588, 0.45, 23.768], [5.167, 7.708, 23.751], [7.737, 4.092, 23.76], [7.896, 1.489, 25.249], [2.778, 8.732, 25.236], [5.31, 5.115, 25.235], [7.136, 9.093, 25.252], [2.01, 5.502, 25.22], [4.532, 1.825, 25.255], [2.634, 0.446, 26.89], [5.182, 7.71, 26.821], [7.69, 4.101, 26.822], [0.712, 10.001, 27.07], [3.227, 6.358, 27.113], [5.769, 2.741, 27.115], [2.808, 3.386, 27.251], [5.469, 10.633, 27.282], [0.319, 6.998, 27.284]]}, "structure_relaxed_in_r2scan": {"lattice_angstrom": [[7.707, 0.0, 0.0], [0.0, 10.9, 0.0], [0.254, 3.566, 44.018]], "species": ["Y", "Y", "Y", "Si", "Si", "Si", "Si", "Si", "Si", "Y", "Y", "Ga", "P", "Y", "Y", "Ga", "P", "P", "P", "Ga", "P", "P", "P", "Ga", "P", "Ga", "Ga", "Ga", "Ga", "Ga", "Ga", "Ga", "P", "P", "P", "P", "Ga", "P", "Ga", "P", "Ga", "P", "Ga", "P", "Ga", "P", "Ga", "P", "Ga", "P", "Ga", "P", "Ga", "P", "Ga", "P", "Ga", "P", "Ga", "P", "Ga", "P", "Ga", "P", "Ga", "P", "Ga", "P", "Ga", "P", "Ga", "P", "Ga", "P", "Ga", "P", "Ga", "P", "Ga", "P", "Ga", "P", "Ga", "P", "Ga", "P", "Ga", "P", "Ga", "P", "Ga", "P", "P", "P", "P", "P", "Ga", "Ga", "Ga", "Ga", "Ga", "Ga", "Ga", "Ga", "P", "P", "P", "P", "P", "Ga", "Ga", "P", "P", "Ga", "P", "Ga", "Ga", "Ga", "P", "Ga", "P", "P", "P", "Ga", "Y", "Si", "Si", "Si", "Si", "Y", "Y", "Y", "Y", "Si", "Y", "Si", "Si", "Y", "Si", "Si", "Si", "Y", "Y", "Y", "Si", "Si", "Si", "Si", "Si", "Si", "Si", "Si", "Si", "Y", "Y", "Y", "Y", "Y", "Y", "Si", "Si", "Si", "Si", "Si", "Si", "Y", "Y", "Y", "Si", "Si", "Si", "Si", "Si", "Si", "Si", "Si", "Si", "Y", "Y", "Y"], "cartesian_positions_angstrom": [[2.762, 5.155, -15.201], [7.734, 8.864, -15.234], [5.082, 1.678, -15.222], [5.607, 4.541, -14.899], [0.2, 0.973, -14.866], [2.913, 8.108, -14.765], [7.543, 5.832, -14.762], [4.782, 9.593, -14.68], [2.153, 2.321, -14.616], [2.214, 10.669, -13.159], [5.38, 7.053, -12.709], [5.445, 3.209, -12.618], [7.685, 8.799, -12.469], [1.462, 6.519, -12.366], [5.994, 10.914, -12.22], [1.709, 2.936, -12.028], [3.563, 4.636, -11.936], [7.435, 4.414, -11.779], [3.811, 9.312, -11.424], [1.446, 9.004, -10.602], [2.096, 1.533, -9.767], [5.981, 1.28, -9.786], [5.697, 6.908, -9.783], [3.774, 5.571, -9.701], [1.727, 6.856, -9.518], [3.956, 10.915, -9.595], [7.462, 5.406, -9.614], [0.328, 10.906, -9.454], [5.748, 8.186, -7.789], [5.811, 2.67, -7.816], [1.984, 2.747, -7.759], [1.878, 8.194, -7.55], [3.893, 4.105, -7.802], [3.821, 9.544, -7.674], [7.718, 4.046, -7.723], [7.684, 9.559, -7.568], [-0.027, 0.054, -5.719], [5.795, 6.832, -5.82], [-0.015, 5.429, -5.798], [5.75, 1.39, -5.806], [3.838, 0.012, -5.765], [1.948, 6.748, -5.733], [3.908, 5.422, -5.816], [1.923, 1.388, -5.799], [1.927, 2.725, -3.854], [0.0, 9.538, -3.854], [1.927, 8.175, -3.854], [0.0, 4.088, -3.854], [5.781, 2.725, -3.854], [3.854, 9.538, -3.854], [5.781, 8.175, -3.854], [3.854, 4.088, -3.854], [3.854, 5.45, -1.927], [1.927, 1.362, -1.927], [3.854, 0.0, -1.927], [1.927, 6.812, -1.927], [0.0, 5.45, -1.927], [5.781, 1.362, -1.927], [0.0, 0.0, -1.927], [5.781, 6.812, -1.927], [5.781, 8.175, 0.0], [3.854, 4.088, 0.0], [5.781, 2.725, 0.0], [3.854, 9.538, 0.0], [1.927, 8.175, 0.0], [0.0, 4.088, 0.0], [1.927, 2.725, 0.0], [0.0, 9.538, 0.0], [0.0, 0.0, 1.927], [5.781, 6.812, 1.927], [0.0, 5.45, 1.927], [5.781, 1.362, 1.927], [3.854, 0.0, 1.927], [1.927, 6.812, 1.927], [3.854, 5.45, 1.927], [1.927, 1.362, 1.927], [1.927, 2.725, 3.854], [0.0, 9.538, 3.854], [1.927, 8.175, 3.854], [0.0, 4.088, 3.854], [5.781, 2.725, 3.854], [3.854, 9.538, 3.854], [5.781, 8.175, 3.854], [3.854, 4.088, 3.854], [3.851, 5.45, 5.773], [1.923, 1.365, 5.773], [3.847, -0.0, 5.784], [1.921, 6.806, 5.778], [-0.007, 5.446, 5.779], [5.775, 1.363, 5.787], [-0.004, 0.002, 5.784], [5.777, 6.81, 5.78], [7.695, 4.089, 7.71], [-0.006, 9.533, 7.706], [3.841, 9.523, 7.702], [3.847, 4.102, 7.703], [5.776, 8.182, 7.701], [1.923, 2.728, 7.698], [1.913, 8.164, 7.709], [5.765, 2.726, 7.72], [7.673, 5.49, 9.614], [3.836, 10.853, 9.648], [-0.005, 10.873, 9.648], [3.857, 5.506, 9.609], [1.92, 1.326, 9.589], [5.765, 1.31, 9.63], [5.772, 6.878, 9.658], [1.903, 6.84, 9.658], [7.675, 4.03, 11.466], [1.916, 2.726, 11.455], [5.735, 2.7, 11.517], [3.845, 4.067, 11.452], [7.693, 9.616, 11.647], [1.867, 8.182, 11.627], [3.827, 9.531, 11.623], [5.799, 8.185, 11.658], [3.628, 0.159, 13.422], [7.748, 5.282, 13.405], [1.895, 1.704, 13.521], [0.064, 11.088, 13.547], [5.694, 1.412, 13.611], [1.907, 6.748, 13.479], [5.859, 6.736, 13.525], [3.868, 5.08, 13.547], [3.896, 7.295, 15.289], [7.574, 3.936, 15.554], [5.643, 2.672, 15.588], [2.84, 10.185, 15.616], [0.575, 9.917, 15.698], [2.787, 3.352, 15.815], [0.183, 7.009, 15.894], [5.539, 10.57, 16.051], [5.468, 5.023, 17.713], [5.669, 8.029, 17.564], [0.244, 1.564, 17.604], [0.694, 4.574, 17.656], [3.165, 0.825, 17.503], [2.761, 8.761, 18.028], [7.597, 9.436, 18.001], [2.606, 5.889, 17.511], [5.116, 2.105, 17.916], [5.281, 10.538, 19.607], [7.829, 6.86, 19.572], [2.746, 3.264, 19.534], [4.676, 7.302, 19.646], [7.207, 3.662, 19.594], [2.061, 11.034, 19.595], [7.767, 9.538, 21.03], [2.623, 5.915, 21.013], [5.178, 2.275, 21.046], [5.866, 8.185, 21.497], [0.717, 4.545, 21.466], [3.266, 0.939, 21.499], [0.322, 1.571, 21.594], [2.908, 8.847, 21.63], [5.478, 5.176, 21.608], [5.464, 10.656, 23.207], [0.332, 7.006, 23.201], [2.888, 3.375, 23.205], [0.685, 9.99, 23.334], [3.253, 6.351, 23.301], [5.814, 2.729, 23.357], [2.594, 0.447, 23.777], [5.162, 7.711, 23.74], [7.724, 4.085, 23.751], [7.864, 1.447, 25.228], [2.749, 8.711, 25.23], [5.278, 5.088, 25.217], [7.162, 9.118, 25.236], [2.055, 5.522, 25.195], [4.568, 1.843, 25.245], [2.623, 0.43, 26.864], [5.167, 7.687, 26.826], [7.672, 4.087, 26.804], [0.715, 9.988, 27.079], [3.23, 6.332, 27.113], [5.779, 2.726, 27.119], [2.808, 3.393, 27.265], [5.472, 10.623, 27.312], [0.325, 6.982, 27.307]]}}, {"contact_face": "(10-10)", "contact_strains_percent": [6.9, -5.2], "area_angstrom2": 84.0, "formula": "Ga54P57Si40Y27", "electron_barrier_eV": 1.17, "hole_barrier_eV": 1.06, "interface_energy_J_per_m2": 0.65, "rough_electron_barriers_at_the_semiconductors_upper_and_lower_faces_from_the_field_in_its_middle_eV": [1.08, 1.26], "k_mesh": [4, 4, 1], "largest_force_eV_per_angstrom": 0.101, "relaxation_settled": true, "thickest_mixed_layer_angstrom": 0.5, "contact_atoms": 67, "contact_atoms_over_3.6_angstrom_from_the_semiconductors": 49, "structure_from_the_learned_potential": {"lattice_angstrom": [[7.707, 0.0, 0.0], [0.0, 10.9, 0.0], [3.611, 4.927, 43.472]], "species": ["Y", "Y", "Si", "Si", "Si", "Si", "Y", "Si", "Si", "Y", "Y", "Y", "P", "Ga", "P", "P", "Ga", "P", "P", "P", "Ga", "P", "Ga", "P", "Ga", "Ga", "Ga", "Ga", "Ga", "Ga", "P", "P", "P", "P", "Ga", "P", "Ga", "P", "Ga", "P", "Ga", "P", "Ga", "P", "Ga", "P", "Ga", "P", "Ga", "P", "Ga", "P", "Ga", "P", "Ga", "P", "Ga", "P", "Ga", "P", "Ga", "P", "Ga", "P", "Ga", "P", "Ga", "P", "Ga", "P", "Ga", "P", "Ga", "P", "Ga", "P", "Ga", "P", "Ga", "P", "Ga", "P", "Ga", "P", "Ga", "P", "Ga", "P", "Ga", "P", "P", "P", "P", "P", "Ga", "Ga", "Ga", "Ga", "Ga", "Ga", "Ga", "P", "P", "Ga", "P", "P", "P", "Ga", "P", "P", "Ga", "Ga", "Ga", "P", "Ga", "Ga", "P", "Ga", "P", "P", "P", "Ga", "Si", "Y", "P", "Y", "Si", "Y", "Si", "Y", "Si", "Si", "Si", "Y", "Y", "Si", "Si", "Si", "Si", "Y", "Y", "Y", "Si", "Si", "Si", "Si", "Si", "Si", "Si", "Si", "Si", "Y", "Y", "Y", "Y", "Y", "Y", "Si", "Si", "Si", "Si", "Si", "Si", "Y", "Y", "Y", "Si", "Si", "Si", "Si", "Si", "Si", "Si", "Si", "Si", "Y", "Y", "Y"], "cartesian_positions_angstrom": [[0.648, 1.747, -14.751], [3.293, 9.138, -14.473], [3.071, 6.136, -14.449], [5.53, 2.504, -14.23], [1.174, 4.704, -14.213], [3.537, 1.215, -14.155], [5.919, 5.439, -13.976], [6.268, 8.365, -14.044], [0.457, 9.822, -13.779], [5.659, 11.016, -12.458], [1.348, 7.169, -12.235], [2.398, 2.999, -12.055], [4.218, 4.865, -11.741], [5.867, 3.157, -11.667], [0.1, 4.515, -11.624], [3.652, 9.262, -11.623], [5.64, 8.014, -11.475], [7.657, 9.409, -11.475], [5.748, 1.392, -9.848], [1.95, 1.424, -9.76], [3.71, 10.776, -9.738], [1.925, 6.837, -9.559], [0.066, 10.962, -9.648], [5.835, 6.835, -9.457], [3.879, 5.564, -9.509], [0.039, 5.454, -9.465], [1.942, 2.664, -7.738], [5.759, 2.685, -7.745], [1.931, 8.212, -7.7], [5.808, 8.265, -7.636], [3.865, 9.578, -7.71], [3.854, 4.045, -7.719], [0.018, 9.613, -7.706], [7.704, 3.999, -7.663], [0.014, 0.023, -5.76], [5.785, 6.815, -5.776], [0.003, 5.442, -5.774], [5.778, 1.352, -5.798], [3.85, 0.008, -5.77], [1.928, 6.819, -5.787], [3.855, 5.444, -5.787], [1.938, 1.366, -5.773], [1.927, 2.725, -3.854], [0.0, 9.538, -3.854], [1.927, 8.175, -3.854], [0.0, 4.088, -3.854], [5.781, 2.725, -3.854], [3.854, 9.538, -3.854], [5.781, 8.175, -3.854], [3.854, 4.088, -3.854], [3.854, 5.45, -1.927], [1.927, 1.362, -1.927], [3.854, 0.0, -1.927], [1.927, 6.812, -1.927], [0.0, 5.45, -1.927], [5.781, 1.362, -1.927], [0.0, 0.0, -1.927], [5.781, 6.812, -1.927], [5.781, 8.175, 0.0], [3.854, 4.088, 0.0], [5.781, 2.725, 0.0], [3.854, 9.538, 0.0], [1.927, 8.175, 0.0], [0.0, 4.088, 0.0], [1.927, 2.725, 0.0], [0.0, 9.538, 0.0], [0.0, 0.0, 1.927], [5.781, 6.812, 1.927], [0.0, 5.45, 1.927], [5.781, 1.362, 1.927], [3.854, 0.0, 1.927], [1.927, 6.812, 1.927], [3.854, 5.45, 1.927], [1.927, 1.362, 1.927], [1.927, 2.725, 3.854], [0.0, 9.538, 3.854], [1.927, 8.175, 3.854], [0.0, 4.088, 3.854], [5.781, 2.725, 3.854], [3.854, 9.538, 3.854], [5.781, 8.175, 3.854], [3.854, 4.088, 3.854], [3.857, 5.442, 5.785], [1.921, 1.369, 5.788], [3.844, 0.009, 5.766], [1.924, 6.8, 5.777], [-0.008, 5.453, 5.757], [5.778, 1.352, 5.772], [0.002, -0.005, 5.8], [5.778, 6.817, 5.787], [7.689, 4.083, 7.662], [3.832, 9.524, 7.668], [3.86, 4.083, 7.724], [0.006, 9.532, 7.752], [1.918, 8.167, 7.694], [5.773, 8.195, 7.707], [5.779, 2.695, 7.704], [1.918, 2.73, 7.721], [7.667, 5.502, 9.527], [3.811, 10.851, 9.592], [3.864, 5.483, 9.631], [5.772, 1.244, 9.595], [1.913, 6.817, 9.632], [0.041, 10.852, 9.729], [5.767, 6.891, 9.665], [1.927, 1.359, 9.658], [7.622, 4.043, 11.325], [5.738, 2.665, 11.42], [3.812, 9.53, 11.562], [3.879, 4.068, 11.511], [1.884, 2.778, 11.552], [1.901, 8.055, 11.639], [5.809, 8.231, 11.646], [0.05, 9.572, 11.817], [3.496, 11.0, 13.349], [7.435, 5.187, 13.313], [1.909, 6.368, 13.457], [4.047, 5.324, 13.49], [5.803, 1.55, 13.519], [5.833, 6.92, 13.589], [1.839, 1.739, 13.663], [0.013, 0.18, 13.854], [6.651, 3.298, 14.883], [0.687, 8.1, 15.086], [3.03, 9.706, 15.23], [1.734, 4.095, 15.457], [4.534, 4.097, 15.599], [4.378, 1.132, 16.062], [6.8, 10.111, 16.117], [4.833, 7.882, 16.17], [0.022, 6.004, 17.143], [2.068, 7.153, 17.566], [3.857, 5.431, 17.452], [1.785, 10.371, 17.662], [6.916, 3.284, 17.772], [6.575, 0.437, 18.091], [2.128, 2.388, 17.789], [4.67, 9.838, 18.435], [5.85, 6.217, 18.627], [1.851, 4.868, 19.561], [7.087, 8.62, 19.523], [4.253, 1.487, 19.695], [2.546, 8.252, 19.625], [8.451, 1.513, 19.575], [4.757, 4.324, 19.419], [7.262, 6.016, 21.207], [4.642, 9.694, 20.963], [2.157, 2.522, 21.412], [1.44, 7.363, 21.533], [6.59, 0.195, 21.414], [4.071, 3.89, 21.666], [6.954, 3.087, 21.656], [4.404, 6.781, 21.49], [1.754, 10.43, 21.618], [1.822, 4.94, 23.377], [6.909, 8.566, 23.241], [4.336, 1.33, 23.328], [6.497, 5.531, 23.46], [3.957, 9.219, 23.362], [1.374, 1.923, 23.522], [4.554, 4.158, 24.179], [2.048, 7.865, 23.84], [7.155, 0.566, 23.758], [7.056, 3.188, 25.337], [4.484, 6.884, 25.259], [1.868, 10.456, 25.339], [7.794, 6.472, 25.296], [5.177, 10.078, 25.279], [2.592, 2.751, 25.401], [4.628, 4.216, 26.826], [2.044, 7.829, 26.792], [7.086, 0.562, 26.656], [6.522, 5.571, 27.118], [3.933, 9.218, 27.134], [1.339, 1.836, 27.27], [4.314, 1.287, 27.419], [1.756, 4.914, 27.372], [6.958, 8.59, 27.336]]}, "structure_relaxed_in_r2scan": {"lattice_angstrom": [[7.707, 0.0, 0.0], [0.0, 10.9, 0.0], [3.62, 4.961, 43.508]], "species": ["Y", "Y", "Si", "Si", "Si", "Si", "Y", "Si", "Si", "Y", "Y", "Y", "P", "Ga", "P", "P", "Ga", "P", "P", "P", "Ga", "P", "Ga", "P", "Ga", "Ga", "Ga", "Ga", "Ga", "Ga", "P", "P", "P", "P", "Ga", "P", "Ga", "P", "Ga", "P", "Ga", "P", "Ga", "P", "Ga", "P", "Ga", "P", "Ga", "P", "Ga", "P", "Ga", "P", "Ga", "P", "Ga", "P", "Ga", "P", "Ga", "P", "Ga", "P", "Ga", "P", "Ga", "P", "Ga", "P", "Ga", "P", "Ga", "P", "Ga", "P", "Ga", "P", "Ga", "P", "Ga", "P", "Ga", "P", "Ga", "P", "Ga", "P", "Ga", "P", "P", "P", "P", "P", "Ga", "Ga", "Ga", "Ga", "Ga", "Ga", "Ga", "P", "P", "Ga", "P", "P", "P", "Ga", "P", "P", "Ga", "Ga", "Ga", "P", "Ga", "Ga", "P", "Ga", "P", "P", "P", "Ga", "Si", "Y", "P", "Y", "Si", "Y", "Si", "Y", "Si", "Si", "Si", "Y", "Y", "Si", "Si", "Si", "Si", "Y", "Y", "Y", "Si", "Si", "Si", "Si", "Si", "Si", "Si", "Si", "Si", "Y", "Y", "Y", "Y", "Y", "Y", "Si", "Si", "Si", "Si", "Si", "Si", "Y", "Y", "Y", "Si", "Si", "Si", "Si", "Si", "Si", "Si", "Si", "Si", "Y", "Y", "Y"], "cartesian_positions_angstrom": [[0.654, 1.728, -14.819], [3.282, 9.17, -14.525], [3.074, 6.17, -14.546], [5.542, 2.524, -14.274], [1.167, 4.728, -14.282], [3.563, 1.242, -14.185], [5.91, 5.446, -13.981], [6.258, 8.427, -14.08], [0.461, 9.855, -13.77], [5.654, 11.022, -12.468], [1.435, 7.178, -12.236], [2.364, 3.016, -12.094], [4.172, 4.884, -11.734], [5.807, 3.142, -11.726], [0.045, 4.549, -11.66], [3.644, 9.251, -11.64], [5.657, 8.04, -11.464], [7.656, 9.387, -11.467], [5.753, 1.368, -9.835], [1.942, 1.418, -9.79], [3.721, 10.776, -9.759], [1.908, 6.827, -9.544], [0.051, 10.943, -9.654], [5.816, 6.837, -9.459], [3.866, 5.561, -9.504], [0.011, 5.457, -9.486], [1.938, 2.661, -7.762], [5.757, 2.676, -7.758], [1.93, 8.21, -7.695], [5.811, 8.268, -7.646], [3.86, 9.577, -7.72], [3.85, 4.041, -7.719], [0.025, 9.61, -7.693], [7.699, 3.995, -7.678], [0.012, 0.028, -5.761], [5.786, 6.815, -5.778], [0.0, 5.433, -5.788], [5.775, 1.355, -5.793], [3.848, 0.009, -5.779], [1.926, 6.812, -5.783], [3.856, 5.44, -5.795], [1.937, 1.371, -5.78], [1.927, 2.725, -3.854], [0.0, 9.538, -3.854], [1.927, 8.175, -3.854], [0.0, 4.088, -3.854], [5.781, 2.725, -3.854], [3.854, 9.538, -3.854], [5.781, 8.175, -3.854], [3.854, 4.088, -3.854], [3.854, 5.45, -1.927], [1.927, 1.362, -1.927], [3.854, 0.0, -1.927], [1.927, 6.812, -1.927], [0.0, 5.45, -1.927], [5.781, 1.362, -1.927], [0.0, 0.0, -1.927], [5.781, 6.812, -1.927], [5.781, 8.175, 0.0], [3.854, 4.088, 0.0], [5.781, 2.725, 0.0], [3.854, 9.538, 0.0], [1.927, 8.175, 0.0], [0.0, 4.088, 0.0], [1.927, 2.725, 0.0], [0.0, 9.538, 0.0], [0.0, 0.0, 1.927], [5.781, 6.812, 1.927], [0.0, 5.45, 1.927], [5.781, 1.362, 1.927], [3.854, 0.0, 1.927], [1.927, 6.812, 1.927], [3.854, 5.45, 1.927], [1.927, 1.362, 1.927], [1.927, 2.725, 3.854], [0.0, 9.538, 3.854], [1.927, 8.175, 3.854], [0.0, 4.088, 3.854], [5.781, 2.725, 3.854], [3.854, 9.538, 3.854], [5.781, 8.175, 3.854], [3.854, 4.088, 3.854], [3.852, 5.443, 5.785], [1.918, 1.37, 5.79], [3.84, 0.006, 5.773], [1.919, 6.8, 5.778], [-0.014, 5.451, 5.761], [5.774, 1.355, 5.774], [-0.003, -0.004, 5.798], [5.773, 6.82, 5.792], [7.683, 4.087, 7.674], [3.824, 9.527, 7.684], [3.852, 4.089, 7.726], [-0.003, 9.537, 7.747], [1.908, 8.167, 7.696], [5.765, 8.195, 7.72], [5.769, 2.7, 7.707], [1.912, 2.732, 7.723], [7.656, 5.502, 9.548], [3.797, 10.853, 9.618], [3.85, 5.483, 9.64], [5.759, 1.252, 9.595], [1.9, 6.823, 9.635], [0.027, 10.856, 9.725], [5.753, 6.889, 9.68], [1.915, 1.368, 9.661], [7.613, 4.047, 11.349], [5.727, 2.677, 11.421], [3.795, 9.534, 11.59], [3.866, 4.076, 11.519], [1.875, 2.768, 11.571], [1.883, 8.071, 11.641], [5.788, 8.232, 11.665], [0.023, 9.578, 11.785], [3.535, 11.006, 13.396], [7.416, 5.233, 13.329], [1.88, 6.37, 13.426], [4.032, 5.345, 13.503], [5.798, 1.557, 13.518], [5.807, 6.948, 13.636], [1.824, 1.698, 13.66], [-0.027, 0.143, 13.832], [6.627, 3.328, 14.872], [0.759, 8.158, 15.083], [3.131, 9.717, 15.332], [1.718, 4.035, 15.431], [4.504, 4.042, 15.545], [4.497, 1.101, 16.069], [6.916, 10.13, 16.239], [4.96, 7.923, 16.3], [-0.03, 5.989, 17.039], [2.139, 6.918, 17.401], [3.992, 5.37, 17.435], [1.745, 10.476, 17.706], [6.956, 3.258, 17.766], [6.653, 0.423, 18.258], [2.312, 2.439, 17.759], [4.16, 9.423, 19.126], [6.005, 6.159, 18.75], [1.876, 4.85, 19.564], [7.014, 8.69, 19.611], [4.267, 1.441, 19.749], [2.249, 8.065, 19.449], [8.636, 1.661, 19.56], [4.776, 4.286, 19.415], [7.328, 6.085, 21.21], [4.792, 9.84, 21.377], [2.24, 2.582, 21.455], [1.477, 7.441, 21.608], [6.684, 0.307, 21.299], [4.127, 3.959, 21.725], [7.002, 3.142, 21.631], [4.391, 6.864, 21.379], [1.809, 10.454, 21.602], [1.821, 4.974, 23.344], [6.92, 8.6, 23.234], [4.372, 1.345, 23.333], [6.447, 5.546, 23.406], [3.884, 9.182, 23.43], [1.378, 1.96, 23.508], [4.521, 4.161, 24.28], [1.989, 7.818, 24.061], [7.19, 0.597, 23.716], [7.099, 3.248, 25.318], [4.551, 6.898, 25.246], [1.906, 10.53, 25.328], [7.717, 6.442, 25.251], [5.176, 10.088, 25.28], [2.567, 2.749, 25.407], [4.653, 4.228, 26.909], [2.077, 7.846, 26.736], [7.045, 0.592, 26.571], [6.54, 5.604, 27.139], [3.938, 9.237, 27.112], [1.319, 1.863, 27.293], [4.31, 1.322, 27.439], [1.756, 4.952, 27.368], [6.966, 8.609, 27.323]]}}], "notes_on_the_results": {"notes": ["the search could add or remove atoms at the chemical potentials given, as if from a reservoir, and the interface energy includes what that gained; had the two crystals been their only source, with pure elements left over, the same cells would give 0.98 J/m², or less if those elements reacted in turn"]}, "run_times": ["structure search with the learned potential PET-MAD, 2 runs (178 to 180 atoms): 711 to 717 s each on 16 vCPUs (AMD EPYC).", "r²SCAN relaxation in our DFT code, 2 runs (178 to 180 atoms): 150 to 286 s each on 16 vCPUs (AMD EPYC).", "r²SCAN single point in our DFT code (180 atoms): 415 s on 60 vCPUs (AMD EPYC).", "r²SCAN single point in our DFT code (178 atoms): 128 s on 60 vCPUs (AMD EPYC)."]}